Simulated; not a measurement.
{"formula": "KTl(CN)4", "space_group": "I4_1/a", "property": "electric field gradients and quadrupole couplings", "method": {"name": "r²SCAN", "program": "dft", "known_error": "In our tests on 74 crystals, 83 quadrupole couplings of various elements lay typically 10% from the measured ones, and within 25% four times in five, though small ones can be far off."}, "notes": ["The gradients are for atoms at rest. Vzz is the tensor's principal value of largest size. A coupling is the size of eQVzz/h, for the isotope's tabulated quadrupole moment Q (Stone, IAEA, INDC(NDS)-0833, 2021).", "Spin–orbit coupling is left out, which can move the gradients at and beside Tl. In our tests it moved some heavy elements' by next to nothing, and Bi's in Bi₂Se₃ by over half.", "We haven't compared a gradient at Tl with measurement, so the known error doesn't cover it.", "The remaining notes are on the crystal's structure and ground state.", "The gap in r²SCAN is typically 20 to 30% too narrow, by our tests."], "values": {"sites": {"K": {"Vzz_1e21_V_per_m2": -0.25, "asymmetry": 0.0, "isotope": "39K", "quadrupole_coupling_size_MHz": 0.368, "highest_NQR_line_MHz": 0.184}, "Tl": {"Vzz_1e21_V_per_m2": 0.38, "asymmetry": 0.0}, "C": {"Vzz_1e21_V_per_m2": -4.92, "asymmetry": 0.05}, "N": {"Vzz_1e21_V_per_m2": -9.05, "asymmetry": 0.02, "Vzz_axis": "towards a neighbouring C", "isotope": "14N", "quadrupole_coupling_size_MHz": 4.47, "highest_NQR_line_MHz": 3.38}}}, "structure": {"origin_choice": 2, "cell": {"a": 7.484, "c": 14.771}, "sites": [["K", "4a", 0, 0.25, 0.125], ["Tl", "4b", 0, 0.25, 0.625], ["C", "16f", 0.1537, 0.0653, 0.7105], ["N", "16f", 0.2179, 0.0149, 0.0053]], "relaxed_in": "r²SCAN", "starting_structure": "a measured one from the Crystallography Open Database"}, "ground_state": {"method": "r²SCAN", "program": "dft", "energy_above_hull_meV_per_atom": 493, "magnetic_order": "none"}, "notes_on_the_results": {"notes": ["Among the atoms of N, Vzz lies along 4 different directions.", "By Löwdin's projections, N's p orbital along the axis of Vzz holds 1.49 electrons, and the two across it 1.13 each on average. These counts move charge from anions to cations, so they compare only between sites with like neighbours, and to about 0.03 electron. In our tests such counts followed large changes of a gradient, but not always those of about 10%."]}, "run_times": {"this_property": ["r²SCAN single point with electric field gradients (20 atoms, 5×5×5 k-mesh): 6 s on 16 vCPUs (Intel Xeon).", "r²SCAN single point (20 atoms, 5×5×5 k-mesh): 10 s on 16 vCPUs (Intel Xeon).", "Together these used 4.3 vCPU-minutes."]}}